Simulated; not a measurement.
{"subject": "Diffusion of one W adatom on Al(111) with Mn in a quarter of its top layer", "series": ["Adatoms on Al(111) with Mn in a quarter of its top layer, in which the adatom changes", "W adatoms on Al(111), with a solute in a quarter of its top layer, in which the solute changes"], "substrate": "The cell has Al₆₀Mn₄ and one adatom, in 11.35 × 11.35 Å at 60°, and is 22.5 Å high. It was cut from the fcc crystal (a = 4.014 Å in PBEsol), with close-packed rows along x, and its lowest 32 atoms are held. The added element's arrangement is a chosen model, p(2×2), and wasn't compared with others, such as mixed, clustered or misfitted ones. In PBEsol the slab's moments of over 0.3 μB are all parallel. The clean slab was relaxed in each semilocal method, also from one random shake, which found nothing lower by over 0.02 eV. No other reconstruction was tried, whatever the real face does.", "method": {"PBEsol": "Plane-wave PAW in the DFT code, with a cutoff of 420 eV (the middle of a smooth one), 3 × 3 k-points centred on Γ, Gaussian smearing of 0.15 eV extrapolated to zero, and a dipole correction. Spin is collinear, with a free moment. Each site and saddle is converged to 0.03 eV/Å on DFT's own forces, and each saddle's DFT curvature along its path is negative or nearly zero, unless a doubt says otherwise. Forces had an SCF tolerance of 1e-6 eV an atom, which is looser than the default. Each energy had the default, and the program's search for lower electronic states. In a magnetic slab that search keeps the order of the slab's moments.", "r²SCAN+rVV10": "Converged in the same way at its own lattice constant (-0.6%), with a cutoff of 510 eV. PBEsol's points didn't give its barriers, so it had a search of its own, from those paths.", "RPBE": "Converged in the same way at its own lattice constant (+1.3%), with a cutoff of 420 eV. PBEsol's points didn't give its barriers, so it had a search of its own, from those paths.", "search": "The learned potential PET-OMat-S v1.0.0, corrected to this case's 38 PBEsol points, proposed the structures. From 9 unlike places it found 2 sites and traced 1 path between sites, and 2 exchanges with one surface atom, of which DFT followed the lowest if it came within about 0.6 eV of the hops. Every energy here is DFT's, but which sites a saddle joins, and the stability of each point in other directions, rest on that corrected potential.", "left_out": "The energies have no zero-point or thermal part, and no spin–orbit coupling. The cell is neutral, and the surface has no defects but those named."}, "known_errors": ["No measurement on a strained, capped, alloyed or partly covered metal was compared. Against 87 measured barriers on flat faces, mostly of metals, r²SCAN+rVV10's median error is 26% (0.08 eV), more often too high than too low, which misses our mark of 20%. Between cases that share an adatom or a substrate and differ by over 0.1 eV, it has the right order in 169 of 186 pairs, with a mean error of 47% of the mean difference. The measurements have errors too, and those of different laboratories sometimes differ severalfold. On the 67 that all three have, the median errors are 25% in r²SCAN+rVV10, 26% in PBEsol and 19% in RPBE.", "Against 26 measured adsorption energies of metal atoms, nearly all on metals, r²SCAN+rVV10's median error is 26% (0.53 eV; always guessing the measured median gives 15%), and it binds too strongly in 21. That misses our mark of 10%.", "A harder search from other starts, begun on another potential, was made for 24 random cases of this sort. It changed none of 31 barriers by over 0.03 eV, and 2 more had a value in only one of the searches. Rearranged structures are only met by chance, and it met one over 0.1 eV below the usual search's lowest in 1 of those cases. In one its lowest site was 1.6 eV (20%) higher.", "In 15 random cases on flat metals, two more layers with a finer k-mesh and more vacuum changed barriers by a mean of 0.01 eV (2% of their mean size) and at most 0.03 eV, and adsorption energies by a mean of 0.04 eV (1% or less of their mean size) and at most 0.14 eV. In 1 case the larger cell gave no barrier. In one more the two cells' lowest sites were unlike structures, 2.8 eV apart.", "In 11 random cases on flat metals, a wider cell changed barriers by a mean of 0.01 eV (3% of their mean size) and at most 0.07 eV, and adsorption energies by a mean of 0.04 eV (1% of their mean size) and at most 0.11 eV. In one more the two cells' lowest sites were unlike structures, 1.1 eV apart."], "meanings": "An adsorption energy is from the clean slab and the free atom, and is negative where the atom binds. A barrier for hopping is the highest saddle on the lowest route that was found from the adatom's lowest site to a copy of it, less that site's energy. A structure counts as rearranged, and not as a site, if an atom of the slab has left its place, or if the adatom lies over 2 Å below where it would touch the slab from above (by covalent radii). In an exchange the adatom takes a surface atom's place, and that atom becomes the adatom. Its barrier also counts from the lowest site.", "doubts": ["Some of these results are doubtful; see the notes after them."], "energies_eV": {"barrier for hopping, in the easiest direction": {"PBEsol": 3.364, "RPBE": 2.525}, "barrier for exchange with a surface atom": {"PBEsol": 0.208, "r²SCAN+rVV10": 0.343, "RPBE": 0.306}, "adsorption energy": {"PBEsol": -7.15, "r²SCAN+rVV10": -5.126, "RPBE": -5.493}, "energy after an exchange, from the adatom's lowest site": {"PBEsol": -0.928}, "adsorption energy in the rearranged structure": {"PBEsol": -9.135}}, "not_found": ["r²SCAN+rVV10 has no barrier for hopping in the easiest direction, as it didn't converge on a saddle at the top of the path."], "agreement_between_methods": ["The barrier for hopping spans 0.839 eV among these 2 methods, or 28% of their mean size.", "The adsorption energy spans 2.024 eV among these 3 methods, or 34% of their mean size.", "Of the easiest hop and exchange, exchange is lower in PBEsol and RPBE.", "They agree on the sign of each energy that more than one of them gives."], "rates_per_second": {"about": "At 25, 100, 250 and 400 °C, for crossing one copy of that saddle from the site that its barrier counts from, by transition-state theory with no tunnelling or recrossing. The prefactors haven't been checked against measurements, and an error of 0.1 eV in a barrier changes a rate 49-fold at 25 °C and 5.6-fold at 400 °C.", "hopping, in the easiest direction": {"prefactor": "6.2e12, 7.8e12, 1.1e13, 1.4e13 (assumed to be kT/h, so these rates may be tenfold off or more)", "PBEsol": "8.5e-45, 2.9e-33, 4.3e-20, 9.1e-13", "RPBE": "1.3e-30, 6.1e-22, 5.2e-12, 1.7e-6", "fastest_over_slowest": "1.5e14, 2.1e11, 1.2e8, 1.9e6"}, "exchange with a surface atom": {"prefactor": "6.2e12, 7.8e12, 1.1e13, 1.4e13 (assumed to be kT/h, so these rates may be tenfold off or more)", "PBEsol": "1.9e9, 1.2e10, 1.1e11, 3.9e11", "r²SCAN+rVV10": "9.9e6, 1.8e8, 5.4e9, 3.8e10", "RPBE": "4.2e7, 5.7e8, 1.2e10, 7.2e10", "fastest_over_slowest": "1.9e2, 67, 20, 10"}}, "routes_in_PBEsol": {"barrier for hopping, in the easiest direction": "Routes of this height span the whole plane. On the corrected potential one of them has 2 moves, of 3.2 and 3.2 Å, and advances by (2.8, -4.9) Å.", "barrier for exchange with a surface atom": "On the corrected potential the Al atom that is pushed out ends 4.5 Å from where the adatom was."}, "sites_and_saddles_in_PBEsol": {"lowest site": {"nearest_neighbours_A": "1 Mn at 2.19", "height_over_the_clean_slab's_outermost_atom_A": 0.84, "most_displaced_atom_of_the_slab": "Mn, by 1.04 Å, with its neighbours 1 W at 2.19 Å", "adatom's_Bader_charge_e": -1.75, "adatom's_Hirshfeld_moment_muB_along_the_top_layer's": 0.45, "change_in_the_work_function_eV": 0.0, "atoms_around_the_adatom_A": "W 0.00 0.00 0.00; Mn 1.40 0.81 -1.48; Al -1.03 -2.35 -0.56; Al -2.55 0.29 -0.56; Al -0.66 -0.38 -2.57; Al -0.72 2.51 -0.76; Al 1.81 -1.88 -0.76; Al 3.66 0.39 -0.69; Al 2.17 2.98 -0.70; Al 2.04 -0.62 -3.25; Al 0.48 2.08 -3.25"}, "saddle of the hop": {"energy_over_the_lowest_site_eV": 3.364, "place": "0.2 Å from an hcp hollow (above an atom of the second layer)", "nearest_neighbours_A": "2 Al at 2.44, 1 Al at 2.48", "height_over_the_clean_slab's_outermost_atom_A": 1.75, "most_displaced_atom_of_the_slab": "Al, by 0.17 Å", "adatom's_Bader_charge_e": -1.75, "adatom's_Hirshfeld_moment_muB_along_the_top_layer's": 1.26, "change_in_the_work_function_eV": -0.24, "adatom's_rough_share_of_the_motion_along_the_path": 0.43, "atoms_around_the_adatom_A": "W 0.00 0.00 0.00; Al -1.58 0.60 -1.76; Al 1.58 0.60 -1.76; Al 0.00 -1.91 -1.59; Mn 0.00 3.02 -1.94; Al 0.00 -0.24 -4.04; Mn -2.95 -1.94 -2.01; Mn 2.95 -1.94 -2.01"}, "saddle of the exchange": {"energy_over_the_lowest_site_eV": 0.208, "nearest_neighbours_A": "1 Mn at 2.19", "height_over_the_clean_slab's_outermost_atom_A": 0.39, "most_displaced_atom_of_the_slab": "Mn, by 1.41 Å, with its neighbours 1 W at 2.19 Å", "adatom's_Hirshfeld_moment_muB_along_the_top_layer's": 0.16, "change_in_the_work_function_eV": 0.04, "adatom's_rough_share_of_the_motion_along_the_path": 0.42, "atoms_around_the_adatom_A": "W 0.00 0.00 0.00; Mn 1.18 1.41 -1.19; Al -1.30 -2.22 -0.20; Al -1.10 -0.21 -2.39; Al 1.65 -2.12 -0.13; Al -2.69 0.44 -0.15; Al -0.90 2.69 -0.37; Al 1.65 -0.43 -2.62; Al 3.20 0.54 -0.22; Al 0.04 2.34 -2.92; Al 0.19 -2.76 -2.66; Al 1.98 3.35 -0.15"}, "end of the exchange": {"energy_over_the_lowest_site_eV": -0.928, "nearest_neighbours_A": "2 Al at 2.59, 1 Al at 2.61, 1 Al at 2.67, 1 Al at 2.72, 1 Al at 2.74, 1 Mn at 2.75, 1 Al at 2.77, 1 Al at 2.84", "height_over_the_clean_slab's_outermost_atom_A": -0.21, "most_displaced_atom_of_the_slab": "Al, by 2.46 Å, with its neighbours 1 Mn at 2.36, 1 W at 2.59 Å", "place": "in the place of the atom that it pushed out", "adatom's_Bader_charge_e": -2.36, "adatom's_Hirshfeld_moment_muB_along_the_top_layer's": -0.13, "change_in_the_work_function_eV": 0.0, "atoms_around_the_adatom_A": "W 0.00 0.00 0.00; Al -1.40 -1.76 1.30; Al -1.46 -1.13 -1.82; Al 0.01 1.55 -2.10; Al 1.40 -0.88 -2.10; Al -1.21 2.42 0.25; Al 2.72 -0.17 0.26; Mn 1.52 2.29 -0.04; Al 1.13 -2.52 0.21; Al -2.81 0.28 0.31; Mn -1.37 -3.43 -0.36; Al -2.79 1.59 -2.08; Al 2.91 1.58 -2.07; Al 0.15 -3.39 -2.20"}, "other site 1": {"energy_over_the_lowest_site_eV": 3.358, "place": "an hcp hollow (above an atom of the second layer)", "nearest_neighbours_A": "3 Al at 2.47", "height_over_the_clean_slab's_outermost_atom_A": 1.79, "most_displaced_atom_of_the_slab": "Al, by 0.13 Å", "adatom's_Hirshfeld_moment_muB_along_the_top_layer's": 1.72, "change_in_the_work_function_eV": -0.23, "atoms_around_the_adatom_A": "W 0.00 0.00 0.00; Al 1.51 0.87 -1.74; Al -1.52 0.87 -1.74; Al -0.01 -1.75 -1.74; Mn 2.92 -1.69 -2.04; Mn 0.00 3.37 -2.04; Mn -2.93 -1.69 -2.04; Al 0.00 0.00 -4.08"}, "rearranged structure": {"energy_over_the_lowest_site_eV": -1.985, "nearest_neighbours_A": "1 Mn at 2.40, 1 Al at 2.59, 1 Al at 2.61, 1 Al at 2.65, 1 Al at 2.67", "height_over_the_clean_slab's_outermost_atom_A": -0.26, "most_displaced_atom_of_the_slab": "Al, by 2.07 Å, with its neighbours 1 Mn at 2.46, 1 Al at 2.63, 1 Al at 2.69 Å", "adatom's_Bader_charge_e": -2.25, "adatom's_Hirshfeld_moment_muB_along_the_top_layer's": 0.0, "change_in_the_work_function_eV": 0.08, "atoms_around_the_adatom_A": "W 0.00 0.00 0.00; Mn 2.20 -0.93 -0.15; Al 1.44 0.58 -2.06; Al -1.38 0.65 -2.11; Al -0.30 2.54 0.68; Al -0.09 -1.87 -1.90; Al 0.52 -2.57 0.70; Al -2.19 -1.62 0.58; Al -2.62 1.02 0.30; Al 2.60 1.40 0.46; Al -0.09 3.07 -1.97; Al 2.87 -1.88 -2.17; Al -3.03 -1.89 -1.97"}}, "in_the_other_searches": {"r²SCAN+rVV10": {"lowest site": {"nearest_neighbours_A": "1 Mn at 2.18", "size_of_the_adatom's_moment_muB": 0.93}}, "RPBE": {"lowest site": {"nearest_neighbours_A": "1 Mn at 2.23", "size_of_the_adatom's_moment_muB": 0.72}, "saddle of the easiest hop": {"place": "0.2 Å from an fcc hollow (above no atom of the second layer)", "nearest_neighbours_A": "2 Al at 2.52, 1 Al at 2.56", "size_of_the_adatom's_moment_muB": 2.05}}}, "clean_surface": {"work_function_eV": {"PBEsol": 4.11, "r²SCAN+rVV10": 4.12, "RPBE": 3.97}, "top_layer's_d_band_centre_from_the_Fermi_level_eV": {"PBEsol": {"Mn": -0.47}}, "largest_Hirshfeld_moment_of_an_atom_muB": {"PBEsol": 2.9, "r²SCAN+rVV10": 3.68, "RPBE": 3.3}}, "free_atom": {"moment_muB": {"PBEsol": 6.0, "r²SCAN+rVV10": 6.0, "RPBE": 6.0}, "note": "Each is that method's lowest state, while the real atom has 4 unpaired electrons (by ASE's table)."}, "notes_on_the_results": {"doubts": ["The search in RPBE ended with a site or path that DFT hadn't converged and that might change a barrier.", "In RPBE the routes are those of an earlier round of the search. The last round's corrected potential lost one of them, or put its site or top at a point that DFT hadn't converged, within 0.1 eV.", "RPBE converged on a lower minimum than the one given, which the search's last paths don't include, so it may have missed a lower site.", "The search met a structure in which the atom has gone beneath the surface, or displaced or reacted with its atoms, and which is 1.99 eV lower in PBEsol and 1.09 eV lower in RPBE. So any barriers are those of a metastable adatom, and the barrier to that structure, which wasn't calculated, may be lower.", "The separate search in RPBE gave a lower barrier for hopping in the easiest direction. Its saddle isn't quite PBEsol's, so the difference may be a missed path's, and not the functional's.", "At the lowest site one of the slab's atoms has moved by 1.0 Å, so the adatom is partly embedded or the surface has buckled under it."]}, "run_times": ["r²SCAN+rVV10 relaxation of a bulk metal in the DFT code (1 atoms): 7 s on 8 vCPUs (AMD EPYC).", "r²SCAN+rVV10 relaxation of a clean slab (64 atoms): 229 s on 16 vCPUs (AMD EPYC).", "PBEsol relaxation of a bulk metal in the DFT code (1 atoms): 5 s on 8 vCPUs (AMD EPYC).", "PBEsol relaxation of a clean slab, 2 runs (64 atoms): 38 to 228 s each on 16 vCPUs (Intel Xeon, Intel Xeon 6975P-C).", "search for sites and paths on the learned potential PET-OMat-S v1.0.0 (65 atoms): 244 s on 8 vCPUs (AMD EPYC).", "PBEsol single points that steer the search in the DFT code, 6 runs (65 atoms): 78 to 208 s each on 16 vCPUs (AMD EPYC, AMD EPYC 9755, Intel Xeon 6975P-C).", "search for sites and paths on the learned potential PET-OMat-S v1.0.0, corrected to the DFT points so far, 47 runs (65 atoms): 148 to 778 s each on 8 vCPUs (AMD EPYC, Intel Xeon).", "PBEsol points that settle a minimum, and its search for lower states, in the DFT code, 4 runs (65 atoms): 234 to 473 s each on 16 vCPUs (AMD EPYC, Intel Xeon).", "PBEsol points that settle a saddle, and its search for lower states, in the DFT code, 4 runs (65 atoms): 233 to 365 s each on 16 vCPUs (AMD EPYC, Intel Xeon).", "PBEsol single point of a clean slab, with the search for lower states, in the DFT code (64 atoms): 420 s on 16 vCPUs (Intel Xeon).", "PBEsol states of a free atom in the DFT code (1 atoms): 13 s on 8 vCPUs (AMD EPYC).", "r²SCAN+rVV10 single point of a clean slab, with the search for lower states, in the DFT code (64 atoms): 595 s on 16 vCPUs (Intel Xeon 6975P-C).", "r²SCAN+rVV10 states of a free atom in the DFT code (1 atoms): 32 s on 8 vCPUs (AMD EPYC).", "r²SCAN+rVV10 points that settle a minimum, and its search for lower states, in the DFT code, 10 runs (65 atoms): 467 to 2,051 s each on 16 vCPUs (AMD EPYC, Intel Xeon).", "r²SCAN+rVV10 points that settle a saddle, and its search for lower states, in the DFT code, 6 runs (65 atoms): 344 to 4,856 s each on 16 vCPUs (AMD EPYC, Intel Xeon).", "r²SCAN+rVV10 single points that steer the search in the DFT code, 6 runs (65 atoms): 147 to 300 s each on 16 vCPUs (AMD EPYC, AMD EPYC 9755, Intel Xeon, Intel Xeon 6975P-C).", "r²SCAN+rVV10 points that settle a minimum, and its search for lower states, in the DFT code, 8 runs (65 atoms): 35 to 147 s each on one H100.", "r²SCAN+rVV10 points that settle a saddle, and its search for lower states, in the DFT code, 6 runs (65 atoms): 40 to 154 s each on one H100.", "RPBE relaxation of a bulk metal in the DFT code (1 atoms): 6 s on 8 vCPUs (AMD EPYC).", "RPBE relaxation of a clean slab, 2 runs (64 atoms): 43 to 339 s each on 16 vCPUs (AMD EPYC 9755, Intel Xeon).", "RPBE single point of a clean slab, with the search for lower states, in the DFT code (64 atoms): 352 s on 16 vCPUs (AMD EPYC).", "RPBE states of a free atom in the DFT code (1 atoms): 13 s on 8 vCPUs (AMD EPYC).", "RPBE points that settle a minimum, and its search for lower states, in the DFT code, 4 runs (65 atoms): 231 to 771 s each on 16 vCPUs (AMD EPYC, Intel Xeon).", "RPBE points that settle a saddle, and its search for lower states, in the DFT code, 5 runs (65 atoms): 746 to 6,737 s each on 16 vCPUs (AMD EPYC, Intel Xeon).", "RPBE single points that steer the search in the DFT code, 5 runs (65 atoms): 127 to 364 s each on 16 vCPUs (AMD EPYC, Intel Xeon, Intel Xeon 6975P-C).", "RPBE single points that steer the search in the DFT code, 4 runs (65 atoms): 14 to 22 s each on one H100.", "RPBE points that settle a minimum, and its search for lower states, in the DFT code, 7 runs (65 atoms): 32 to 65 s each on one H100.", "RPBE points that settle a saddle, and its search for lower states, in the DFT code, 6 runs (65 atoms): 49 to 176 s each on one H100.", "PBEsol points that settle a minimum, and its search for lower states, in the DFT code (65 atoms): 47 s on one H100.", "PBEsol single points that steer the search in the DFT code (65 atoms): 12 s on one H100.", "r²SCAN+rVV10 single points that steer the search in the DFT code, 2 runs (65 atoms): 20 to 21 s each on one H100."]}